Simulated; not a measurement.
{"formula": "SrSnS2", "space_group": "Cm", "property": "Seebeck coefficient against doping and temperature", "of": {"carriers": "holes"}, "method": {"name": "Boltzmann equation at a constant relaxation time, on HSE06's bands with spin–orbit coupling, as our own script fitted them to its levels and r²SCAN's", "program": "The DFT code and BoltzTraP2 26.3.1", "known_error": "In our tests on 16 doped crystals with gaps under 1 eV in r²SCAN, it missed 66 measured coefficients by 20 μV/K in the median, and nine in ten by under 70."}, "notes": ["BoltzTraP2 interpolated the bands from 442 k-points that symmetry leaves distinct, and misses further points near the edges by about 1 meV.", "Each mass is that of one parabolic band with as many holes and the same conductivity or Seebeck coefficient. Those are of the holes alone, and count the undoped crystal's own among them.", "The values without an axis are for grains of all orientations side by side. In so low a symmetry the axes are the conductivity's principal ones, which are found anew at each doping and temperature.", "While one sign of carrier conducts, the coefficient depends on how the relaxation time changes with energy, and not on its length. The second set of values has scattering in proportion to the density of states, which in doped crystals missed measurements by more, nearly always falling short, and sometimes had the wrong sign.", "Doping only moves the Fermi level in the static crystal's bands, which is crude at 10²¹ per cm³. Phonon drag and polarons are left out, and whether the crystal can be so doped or so heated isn't calculated."], "caution": "Some of these results are doubtful; see the notes after them.", "values": {"net_doping_per_cm3": [1e+18, 1e+19, 1e+20, 1e+21], "seebeck_coefficient_microvolt_per_K": {"300 K": [352, 162, 50, null], "600 K": [441, 248, 102, null], "900 K": [465, 314, 155, null]}, "seebeck_coefficient_with_scattering_by_density_of_states_microvolt_per_K": {"300 K": [315, 122, 14, null], "600 K": [383, 189, 37, null], "900 K": [403, 236, 66, null]}, "seebeck_coefficient_by_axis_microvolt_per_K": {"best conducting": {"300 K": [359, 167, 52, null], "600 K": [447, 254, 107, null], "900 K": [466, 322, 163, null]}, "second": {"300 K": [344, 155, 47, null], "600 K": [431, 239, 95, null], "900 K": [459, 303, 145, null]}, "third": {"300 K": [352, 161, 49, null], "600 K": [440, 248, 99, null], "900 K": [472, 312, 148, null]}}, "conductivity_over_relaxation_time_1e18_per_ohm_m_s": {"300 K": [0.13, 1.3, 11, null], "600 K": [0.12, 1.2, 10, null], "900 K": [0.12, 1.1, 9.6, null]}, "conductivity_over_relaxation_time_by_axis_1e18_per_ohm_m_s": {"best conducting": {"300 K": [0.18, 1.9, 16, null], "600 K": [0.18, 1.8, 16, null], "900 K": [0.18, 1.6, 15, null]}, "second": {"300 K": [0.13, 1.3, 9.5, null], "600 K": [0.12, 1.1, 8.9, null], "900 K": [0.11, 0.99, 8.2, null]}, "third": {"300 K": [0.081, 0.82, 6.7, null], "600 K": [0.077, 0.75, 6.3, null], "900 K": [0.072, 0.67, 5.8, null]}}, "undoped_seebeck_coefficient_microvolt_per_K": {"600 K": -7, "900 K": -18}, "undoped_seebeck_coefficient_with_scattering_by_density_of_states_microvolt_per_K": {"600 K": 156, "900 K": 78}, "undoped_seebeck_coefficient_by_axis_microvolt_per_K": {"best conducting": {"600 K": -94, "900 K": -71}, "second": {"600 K": -18, "900 K": -45}, "third": {"600 K": 290, "900 K": 205}}, "undoped_conductivity_over_relaxation_time_1e18_per_ohm_m_s": {"600 K": 0.0017, "900 K": 0.041}, "undoped_conductivity_over_relaxation_time_by_axis_1e18_per_ohm_m_s": {"best conducting": {"600 K": 0.0026, "900 K": 0.067}, "second": {"600 K": 0.0015, "900 K": 0.037}, "third": {"600 K": 0.00083, "900 K": 0.02}}, "undoped_carriers_of_each_sign_per_cm3": {"600 K": 6800000000000000.0, "900 K": 1.8e+17}, "fermi_level_below_the_valence_band_top_eV": {"300 K": [-0.04, 0.03, 0.21, null], "600 K": [-0.14, -0.01, 0.19, null], "900 K": [-0.26, -0.08, 0.16, null]}, "conductivity_mass_in_electron_masses": {"300 K": [0.22, 0.21, 0.26, null], "600 K": [0.23, 0.23, 0.27, null], "900 K": [0.25, 0.26, 0.29, null]}, "seebeck_mass_in_electron_masses": {"300 K": [0.33, 0.32, 0.36, null], "600 K": [0.33, 0.33, 0.4, null], "900 K": [0.38, 0.38, 0.46, null]}, "highest_power_factor_over_relaxation_time_1e10_W_per_m_K2_s": {"300 K": 6.6, "600 K": 23, "900 K": 43}, "doping_at_that_power_factor_per_cm3": {"300 K": 7e+20, "600 K": 7e+20, "900 K": 8e+20}, "seebeck_coefficient_at_that_power_factor_microvolt_per_K": {"300 K": 37, "600 K": 66, "900 K": 89}, "with_a_coefficient_of_at_least_100_microvolt_per_K": {"highest_power_factor_over_relaxation_time_1e10_W_per_m_K2_s": {"300 K": 3.5, "600 K": 11, "900 K": 39}, "doping_at_that_power_factor_per_cm3": {"300 K": 1e+19, "600 K": 1e+20, "900 K": 5e+20}, "seebeck_coefficient_at_that_power_factor_microvolt_per_K": {"300 K": 142, "600 K": 101, "900 K": 101}}, "gap_of_these_bands_eV": 0.82}, "structure": {"cell": {"a": 5.958, "b": 5.909, "c": 5.965, "beta": 95.07}, "sites": [["Sr", "2a", 0, 0, 0], ["Sn", "2a", 0.517, 0, 0.4958], ["S", "2a", 0.0749, 0, 0.5029], ["S", "2a", 0.5035, 0, 0.06]], "relaxed_in": "r²SCAN+rVV10", "starting_structure": "a calculated one from the Alexandria database"}, "ground_state": {"method": "r²SCAN+rVV10", "program": "dft", "energy_above_hull_meV_per_atom": 30, "magnetic_order": "none"}, "notes_on_the_results": {"notes": ["The bands are r²SCAN's, corrected by a fit to HSE06's own levels at 72 k-points. Near the edges the fit misses a point that is left out of it by about 1 meV, on average.", "The bands have a gap of 0.82 eV, against a gap of 0.65 eV in r²SCAN with spin–orbit coupling.", "Within 0.3 eV of their top, the valence bands have maxima at the zone-boundary point k = (0.5, 0.5, −0.5) (2 valleys). Here k is in the reciprocal axes of the conventional cell. Valleys with a barrier of under 15 meV between them count as one.", "The undoped crystal's own electrons and holes change the coefficient by 10 μV/K or more up to 10¹⁸ per cm³ at 900 K, and the second set's often at heavier doping and lower temperature too. Those values hang on the gap, and on giving electrons and holes the same relaxation time.", "The undoped values hang on the gap, and the coefficient above all on the assumption that electrons and holes have the same relaxation time. At 600 and 900 K the two sets disagree even in its sign, so the bands alone don't settle it. At 600 K they hold only for a perfect crystal, since a real one's defects can outnumber so few carriers. At 300 K the gap is too wide for the sums to give them.", "A null Seebeck coefficient at one doping is where the Fermi level would lie over 0.5 eV beyond the gap, which wasn't calculated.", "The highest power factor is sought among the dopings of 10¹⁷ to 10²¹ per cm³ that give the coefficient the carriers' own sign, and leave the Fermi level within 0.5 eV of the gap. At 300, 600 and 900 K it is still rising at one of those limits. At 300, 600 and 900 K its coefficient is under 100 μV/K in size, so the carriers' own conduction of heat would leave a poor thermoelectric.", "The remaining notes are on the crystal's structure and ground state.", "The crystal lies 30 meV per atom above another structure of this formula, one built by analogy with a form of BaSnS₂, in space group P2_1/c.", "At its size, the gap in r²SCAN+rVV10 is typically 20 to 40% too narrow, by our tests, and can be under half the real one."]}, "run_times": {"this_property": ["r²SCAN single point, 2 runs (4 atoms): 7 s (96 k-points) and 14 s (405 k-points) on 4 vCPUs (AMD EPYC).", "r²SCAN single point with band energies, 2 runs (4 atoms, 256 k-points): 12 s (bands at 38 k-points) and 17 s (bands at 309 k-points) on 4 vCPUs (AMD EPYC).", "r²SCAN+SOC single point with band energies, 4 runs (4 atoms, 192 k-points): from 10 s (bands at 170 k-points) to 28 s (bands at 115 k-points) on 16 vCPUs, summing to 74 s.", "r²SCAN+SOC single point with band energies (4 atoms, 192 k-points, bands at 4 k-points): 36 s on 4 vCPUs (Intel Xeon).", "Gaussian-process model of a hybrid's correction to the bands, 3 runs: 2 s each on 4 vCPUs (AMD EPYC), summing to 6 s.", "HSE06+SOC single point with band energies, 2 runs (4 atoms, 75 k-points, light settings): 38 s (bands at 20 k-points) and 92 s (bands at 28 k-points) on 16 vCPUs.", "BoltzTraP2, band interpolation and Boltzmann transport (4 atoms, 6 bands, 442 irreducible k-points): 9 s on 4 vCPUs (AMD EPYC).", "BoltzTraP2, band interpolation and search for valleys (4 atoms, 6 bands, 442 irreducible k-points): 8 s on 4 vCPUs (AMD EPYC).", "Together these used 62 vCPU-minutes."]}}